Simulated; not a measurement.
{"formula": "KMn2InCl8", "space_group": "C2/m", "property": "band gap", "method": {"name": "HSE06, without phonons or spin–orbit coupling", "program": "dft", "known_error": "We have no test on such magnets, and in our tests on 44 magnetic insulators of 3d metals HSE06 missed the measured gap by 0.7 eV on average."}, "notes": ["Whether the gap is direct is judged in the zone of the magnetic cell, which is twice as large as the crystal's primitive cell and folds its bands.", "Excitations within a partly filled d shell can absorb light far below this gap.", "HSE06 with spin–orbit coupling isn't set up here for magnets.", "Spin–orbit coupling, which is left out, may change this gap.", "The remaining notes are on the crystal's structure and ground state.", "r²SCAN+U+rVV10 can choose the wrong magnetic order, or give one to a crystal that really has none."], "values": {"band_gap_eV": 3.8, "gap_type": "direct", "least_direct_gap_eV": 3.8, "band_gap_with_spin_orbit_eV": null, "sizes_of_the_largest_moments_within_atomic_spheres_μB": {"Mn": 4.41}}, "structure": {"cell": {"a": 9.421, "b": 7.968, "c": 8.599, "beta": 102.66}, "sites": [["K", "2a", 0, 0, 0], ["Mn", "4i", 0.4483, 0, 0.773], ["In", "2c", 0, 0, 0.5], ["Cl", "4i", 0.2682, 0, 0.514], ["Cl", "4i", 0.3249, 0, 0.9896], ["Cl", "8j", 0.0391, 0.2207, 0.7189]], "relaxed_in": "r²SCAN+U+rVV10 (U = 1.7 eV on Mn)", "starting_structure": "a calculated one from the Alexandria database"}, "ground_state": {"method": "r²SCAN+U+rVV10", "program": "dft", "energy_above_hull_meV_per_atom": 77, "band_gap_eV": 3.05, "magnetic_order": "antiferromagnetic"}, "run_times": {"this_property": ["HSE06 single point with band energies (24 atoms, 12 k-points, bands at 6 k-points, spin-polarised): 31 s on 32 vCPUs (AMD EPYC)."]}}